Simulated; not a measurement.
{"material": "amorphous SiO₂/largely crystalline HfO₂ with an oxide layer of 50% B and 50% Ba, at 10.9×10¹⁴ cations/cm²", "family": "thinner and thicker dipole layers between amorphous silica and largely crystalline hafnia", "design": {"dopant": "B", "codopant": "Ba", "share": 50, "cations": 12}, "added_cations_1e14_per_cm2": {"B": 5.44, "Ba": 5.44}, "method": "Learned potentials made this structure. NEP89 quenched the two films, and PET-MAD relaxed them, and then, with every mass set to 25 u, melted the middle of the stack at 5000 K, held it at 3200 K for 4.5 ps, cooled it to 1400 K in 9 ps and then to 100 K, and relaxed it. r²SCAN at 500 eV (PAW, Γ point, dipole correction) then relaxed it for up to 12 steps, towards 0.12 eV/Å. Atoms tagged 0 stayed where the potentials put them, and those tagged 2 moved as one body. The undoped stacks' and crystalline oxides' values were calculated beforehand in the DFT code, with the same PAW files. A threshold shift is the vacuum step of a blank, which is the same stack with a layer of HfO₂, less this stack's. The blank's layer has as many cations as this one. What HSE06 adds to the blank is taken from a blank with eight. No cell was tested for whether bonds still join the silica to the hafnia.", "check_against_measurements": "At this dose the method failed its check. With La, Al and Y, mean shifts from the blank were 0.37 V off, where predicting no shift gives 0.29, though the three came out in the measured order. From the stack with no layer, which wasn't the check's zero, they were 0.20 V off. The measured values were interpolated or scaled from other doses, and the other elements and quantities are unchecked at this one. No measured shift was compared for B. No measured shift was compared for Ba.", "limits": "There is no silicon channel, gate metal or fixed charge, and the layer was put at the interface by hand. The potentials have no explicit long-range electrostatics. PET-MAD's energies favour large dipoles more than r²SCAN's do, so it probably exaggerates differences between layers. The slab's free faces can set its gap. The melt's height is fixed by an assumed volume for each oxide, which the added thickness mostly repeats.", "note": "This is one small glass. Its step scatters from glass to glass by 0.6 to 1.2 V, depending on the layer, so only the mean of many is a prediction. A state's shares are as the DFT code divides it among the atoms, and another division would give other shares.", "zero_of_the_shifts": "The blank only adds HfO₂ to HfO₂, which should shift nothing, yet its vacuum step lies 0.41 ± 0.05 V from that of the stack with no layer, for an unknown cause. So the zero of these shifts is unsure by about that much, and those from the blank were mostly more negative than the measured ones.", "threshold_shift_of_all_cells_V": {"mean": -1.171, "standard_error": 0.091, "cells": 126, "mean_from_the_stack_with_no_layer": -0.758}, "r2SCAN": {"vacuum_step_hafnia_less_silica_eV": -1.005, "slab_gap_eV": 3.834, "highest_filled_state_shares": {"Si": 0.0, "O": 0.92, "Hf": 0.01, "B": 0.02, "Ba": 0.05}, "lowest_empty_state_shares": {"Si": 0.0, "O": 0.4, "Hf": 0.59, "B": 0.01, "Ba": 0.01}, "threshold_shift_V": -0.041, "largest_force_left_eV_per_angstrom": 0.105, "dopants": {"B": {"effective_coordination_number": 2.96, "oxygen_bond_angstrom": 1.374, "share_of_its_oxygens_on_Si": 0.06, "share_of_its_oxygens_on_Hf": 0.59}, "Ba": {"effective_coordination_number": 6.27, "oxygen_bond_angstrom": 2.747, "share_of_its_oxygens_on_Si": 0.36, "share_of_its_oxygens_on_Hf": 0.43}}, "Si_O_Si_bridges": 46, "oxygens_on_one_Si": 4, "O_O_bonds": 0}, "structure_from_the_learned_potentials": {"cell_angstrom": [10.5, 10.5, 31.0], "elements": "Si O O Si Si Si Si O O Si Si O Si O O O O O O Si O O Si O O O O Si O Si O Si O O O O O O Si O O O Si O Si O Si Si O Si O Si Si O O Si O O O O O O O Si O Si O O O O O O O O O Hf Hf Hf O O O Hf O Hf O Hf O Hf Hf Hf O O O Hf O O Hf Hf O O Hf Hf O O O Hf O O Hf O O Hf O O O O O Hf Hf O O Hf O O Hf O O Hf Hf O O O O O O O O O O O Hf O O O O B B Ba Ba O O B O O O O O Ba B Ba Ba O O O O B Ba O B O O", "tags": "000110000011010101110110011001011111011101001111100011011110010010101010121212222212222122112112112121211122111211212122112212222111211211211122111111111111111111111111111", "positions_angstrom": [[0.76, 0.581, 6.188], [4.452, 4.374, 8.354], [8.65, 3.185, 7.077], [3.627, 3.563, 12.498], [9.896, 5.256, 10.589], [4.683, 7.5, 6.888], [5.706, 1.906, 6.281], [0.191, 9.733, 6.895], [2.17, 0.05, 5.536], [8.631, 1.666, 6.488], [6.29, 7.076, 10.923], [4.728, 7.146, 10.572], [9.533, 9.768, 8.038], [7.544, 4.624, 13.981], [4.379, 6.017, 6.275], [0.57, 4.305, 11.318], [1.183, 1.844, 7.114], [1.797, 0.271, 11.255], [8.899, 5.767, 11.689], [8.49, 0.839, 12.634], [5.341, 3.475, 6.016], [5.752, 10.189, 9.649], [6.106, 5.154, 13.47], [3.704, 10.429, 7.791], [3.813, 7.754, 8.244], [4.473, 10.208, 11.925], [0.19, 6.633, 10.072], [9.352, 4.511, 7.681], [2.787, 3.875, 6.378], [0.925, 4.88, 12.774], [4.206, 8.718, 5.897], [8.854, 3.644, 14.121], [10.391, 9.928, 9.418], [5.492, 6.163, 14.588], [8.611, 2.396, 13.11], [4.763, 5.063, 21.827], [7.197, 1.58, 5.738], [6.639, 8.558, 11.571], [3.244, 4.301, 9.458], [6.341, 6.008, 12.118], [8.646, 0.603, 7.731], [3.76, 3.924, 10.933], [1.56, 3.396, 7.325], [2.054, 3.38, 8.87], [3.4, 7.22, 9.696], [2.363, 4.26, 13.249], [0.964, 7.447, 11.22], [3.314, 0.794, 11.413], [2.327, 8.072, 10.567], [7.62, 7.162, 8.036], [9.89, 1.242, 5.495], [4.726, 0.668, 8.821], [6.002, 10.031, 11.256], [3.394, 1.939, 12.574], [8.622, 8.436, 8.033], [0.278, 10.213, 10.959], [7.138, 6.837, 9.567], [3.836, 1.359, 9.985], [5.141, 7.592, 16.452], [9.582, 4.357, 9.277], [0.354, 4.46, 7.046], [0.171, 8.776, 11.758], [4.675, 0.869, 5.561], [4.265, 4.461, 6.73], [9.68, 0.723, 11.522], [3.661, 10.243, 6.166], [2.682, 5.798, 9.553], [8.454, 5.859, 7.452], [1.137, 6.526, 12.593], [5.608, 1.663, 7.898], [5.007, 3.978, 13.226], [6.298, 7.531, 7.149], [2.561, 5.972, 16.981], [6.52, 1.592, 25.503], [7.467, 5.113, 21.728], [5.082, 1.591, 23.977], [6.028, 1.711, 20.033], [10.337, 5.086, 23.973], [6.194, 10.34, 23.69], [8.964, 5.085, 25.441], [3.668, 6.846, 23.497], [10.332, 1.59, 23.974], [10.123, 6.722, 19.907], [5.079, 8.592, 23.982], [3.666, 10.344, 23.494], [7.667, 10.339, 25.075], [8.926, 3.331, 23.489], [3.373, 6.715, 21.391], [7.67, 6.839, 25.075], [7.67, 3.336, 25.073], [9.469, 8.624, 16.266], [2.234, 5.022, 21.528], [3.708, 8.596, 25.455], [0.787, 4.967, 20.049], [9.939, 3.324, 19.857], [8.92, 6.841, 23.49], [3.331, 10.401, 21.336], [8.639, 10.373, 21.358], [1.268, 8.591, 25.502], [10.033, 5.046, 21.801], [2.417, 6.841, 25.079], [8.563, 3.414, 21.377], [6.203, 3.339, 23.682], [10.021, 1.557, 21.884], [7.526, 1.63, 21.47], [3.375, 3.262, 21.384], [0.953, 3.338, 23.682], [6.525, 5.087, 25.502], [0.69, 1.576, 20.27], [7.491, 6.496, 19.613], [4.762, 6.917, 20.003], [2.419, 3.339, 25.076], [6.67, 10.08, 20.328], [2.429, 8.515, 21.518], [0.946, 6.841, 23.689], [5.052, 8.922, 21.764], [0.944, 10.342, 23.688], [8.645, 6.734, 21.312], [2.415, 10.342, 25.079], [8.96, 8.591, 25.445], [2.18, 6.745, 19.622], [5.985, 5.166, 20.092], [3.71, 1.591, 25.451], [3.675, 3.337, 23.493], [3.969, 6.938, 18.063], [6.195, 6.842, 23.691], [1.273, 5.088, 25.502], [10.331, 8.592, 23.975], [5.086, 5.088, 23.978], [1.71, 10.342, 19.959], [9.612, 0.215, 19.687], [10.042, 8.671, 21.656], [8.916, 10.342, 23.488], [4.699, 3.317, 19.871], [4.777, 1.553, 21.814], [6.52, 8.59, 25.505], [5.233, 5.334, 18.124], [1.978, 3.163, 19.772], [1.268, 1.594, 25.503], [7.216, 3.503, 19.781], [0.898, 8.425, 20.01], [2.205, 1.571, 21.725], [3.714, 5.09, 25.447], [8.96, 1.586, 25.448], [5.403, 2.008, 16.053], [6.205, 1.229, 16.805], [6.303, 9.107, 21.245], [4.465, 10.268, 15.121], [9.231, 0.646, 16.148], [0.315, 6.72, 16.506], [3.802, 8.947, 18.312], [1.21, 5.873, 17.166], [6.681, 0.022, 16.295], [4.245, 0.444, 19.54], [3.334, 0.572, 17.307], [7.32, 6.708, 16.046], [7.014, 0.623, 11.881], [8.422, 4.73, 17.539], [6.016, 6.782, 15.732], [3.626, 3.283, 17.394], [7.283, 8.586, 17.958], [10.246, 4.535, 13.847], [8.686, 10.276, 13.798], [0.683, 4.901, 17.958], [7.444, 8.472, 21.692], [10.454, 8.009, 16.947], [8.925, 7.481, 13.819], [6.574, 1.512, 18.112], [3.738, 10.321, 18.34], [0.548, 8.565, 18.04], [8.985, 3.138, 15.625]]}, "structure_after_r2SCAN": {"cell_angstrom": [10.5, 10.5, 31.0], "elements": "Si O O Si Si Si Si O O Si Si O Si O O O O O O Si O O Si O O O O Si O Si O Si O O O O O O Si O O O Si O Si O Si Si O Si O Si Si O O Si O O O O O O O Si O Si O O O O O O O O O Hf Hf Hf O O O Hf O Hf O Hf O Hf Hf Hf O O O Hf O O Hf Hf O O Hf Hf O O O Hf O O Hf O O Hf O O O O O Hf Hf O O Hf O O Hf O O Hf Hf O O O O O O O O O O O Hf O O O O B B Ba Ba O O B O O O O O Ba B Ba Ba O O O O B Ba O B O O", "tags": "000110000011010101110110011001011111011101001111100011011110010010101010121212222212222122112112112121211122111211212122112212222111211211211122111111111111111111111111111", "positions_angstrom": [[0.76, 0.581, 6.188], [4.452, 4.374, 8.354], [8.65, 3.185, 7.077], [3.648, 3.544, 12.452], [9.912, 5.246, 10.59], [4.683, 7.5, 6.888], [5.706, 1.906, 6.281], [0.191, 9.733, 6.895], [2.17, 0.05, 5.536], [8.631, 1.666, 6.488], [6.267, 7.092, 10.919], [4.701, 7.124, 10.581], [9.533, 9.768, 8.038], [7.525, 4.698, 14.019], [4.379, 6.017, 6.275], [0.631, 4.339, 11.294], [1.183, 1.844, 7.114], [1.787, 0.267, 11.213], [8.902, 5.709, 11.693], [8.486, 0.944, 12.595], [5.341, 3.475, 6.016], [5.745, 10.184, 9.635], [6.071, 5.102, 13.413], [3.704, 10.429, 7.791], [3.813, 7.754, 8.244], [4.462, 10.231, 11.891], [0.156, 6.654, 10.076], [9.352, 4.511, 7.681], [2.787, 3.875, 6.378], [0.981, 4.92, 12.752], [4.206, 8.718, 5.897], [8.866, 3.714, 14.015], [10.378, 9.925, 9.411], [5.164, 5.921, 14.49], [8.57, 2.536, 12.946], [4.402, 5.493, 21.368], [7.197, 1.58, 5.738], [6.619, 8.58, 11.554], [3.23, 4.318, 9.439], [6.359, 6.065, 12.145], [8.646, 0.603, 7.731], [3.739, 3.932, 10.898], [1.56, 3.396, 7.325], [2.054, 3.38, 8.87], [3.383, 7.224, 9.69], [2.429, 4.297, 13.236], [0.953, 7.474, 11.205], [3.295, 0.801, 11.371], [2.311, 8.095, 10.533], [7.62, 7.162, 8.036], [9.89, 1.242, 5.495], [4.726, 0.668, 8.821], [6.002, 10.063, 11.245], [3.321, 1.939, 12.535], [8.622, 8.436, 8.033], [0.256, 10.238, 10.945], [7.122, 6.851, 9.565], [3.833, 1.381, 9.961], [4.698, 7.808, 15.902], [9.582, 4.357, 9.277], [0.354, 4.46, 7.046], [0.157, 8.801, 11.747], [4.675, 0.869, 5.561], [4.265, 4.461, 6.73], [9.678, 0.773, 11.485], [3.661, 10.243, 6.166], [2.654, 5.811, 9.518], [8.454, 5.859, 7.452], [1.188, 6.558, 12.559], [5.608, 1.663, 7.898], [5.118, 3.844, 13.034], [6.298, 7.531, 7.149], [2.223, 6.26, 16.537], [6.157, 2.025, 25.041], [7.099, 5.53, 21.307], [4.719, 2.024, 23.515], [5.683, 2.129, 19.569], [9.974, 5.52, 23.511], [5.831, 10.773, 23.228], [8.602, 5.518, 24.979], [3.305, 7.28, 23.036], [9.969, 2.024, 23.512], [9.821, 7.186, 19.495], [4.716, 9.025, 23.521], [3.303, 10.777, 23.033], [7.304, 10.772, 24.613], [8.563, 3.764, 23.028], [3.05, 7.143, 20.922], [7.307, 7.272, 24.613], [7.307, 3.769, 24.611], [8.917, 8.789, 16.212], [1.88, 5.469, 21.055], [3.346, 9.029, 24.993], [0.428, 5.389, 19.584], [9.589, 3.743, 19.407], [8.557, 7.274, 23.028], [2.983, 10.841, 20.888], [8.297, 10.801, 20.893], [0.905, 9.024, 25.04], [9.671, 5.467, 21.332], [2.054, 7.274, 24.618], [8.207, 3.833, 20.927], [5.84, 3.772, 23.22], [9.667, 1.975, 21.419], [7.174, 2.054, 21.017], [3.021, 3.701, 20.918], [0.59, 3.772, 23.22], [6.162, 5.52, 25.041], [0.362, 2.017, 19.822], [7.209, 6.812, 19.158], [4.455, 7.358, 19.535], [2.056, 3.772, 24.614], [6.327, 10.52, 19.878], [2.096, 8.936, 21.053], [0.583, 7.274, 23.227], [4.705, 9.358, 21.302], [0.581, 10.775, 23.227], [8.302, 7.139, 20.861], [2.052, 10.775, 24.617], [8.598, 9.024, 24.983], [1.884, 7.171, 19.137], [5.638, 5.57, 19.658], [3.347, 2.024, 24.989], [3.312, 3.77, 23.032], [3.581, 7.305, 17.607], [5.832, 7.275, 23.229], [0.91, 5.521, 25.04], [9.968, 9.025, 23.513], [4.723, 5.521, 23.516], [1.372, 10.774, 19.512], [9.273, 0.655, 19.211], [9.7, 9.136, 21.212], [8.553, 10.775, 23.026], [4.353, 3.739, 19.418], [4.416, 1.977, 21.344], [6.158, 9.023, 25.043], [4.888, 5.75, 17.68], [1.636, 3.604, 19.304], [0.905, 2.027, 25.042], [6.863, 3.914, 19.341], [0.575, 8.855, 19.581], [1.849, 2.018, 21.268], [3.351, 5.523, 24.985], [8.597, 2.019, 24.986], [5.0, 2.217, 15.571], [5.862, 1.545, 16.361], [5.955, 9.535, 20.779], [4.038, 10.39, 14.912], [9.042, 0.818, 16.305], [0.063, 7.156, 15.997], [3.561, 9.371, 17.702], [0.867, 6.244, 16.692], [6.365, 0.317, 15.986], [3.898, 0.817, 19.077], [2.778, 0.996, 16.942], [6.928, 7.006, 15.649], [7.021, 0.654, 11.838], [7.982, 4.951, 17.078], [5.618, 6.903, 15.376], [3.326, 3.638, 16.873], [6.685, 8.813, 17.569], [10.295, 4.558, 13.805], [8.717, 10.448, 13.801], [0.249, 5.361, 17.513], [7.089, 8.867, 21.191], [10.091, 8.324, 16.643], [8.758, 7.704, 13.728], [6.208, 2.002, 17.64], [3.339, 10.735, 17.887], [0.341, 8.971, 17.579], [8.98, 3.185, 15.512]]}, "run_times": ["melt and quench of 2 cells with the learned potential PET-MAD, 64 runs (171 atoms): 2,115 to 7,243 s each on 4 vCPUs (AMD EPYC, Intel Xeon).", "r²SCAN relaxation, 126 runs (171 atoms): 145 to 894 s each on 16 vCPUs (AMD EPYC, Intel Xeon).", "HSE06 single point, 4 runs (171 atoms): 556 to 896 s each on 16 vCPUs (AMD EPYC, Intel Xeon)."]}